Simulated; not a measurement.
{"formula": "BeCdSn2P4", "space_group": "I-4", "property": "phonon spectrum", "method": {"name": "harmonic phonons by finite displacements in r²SCAN", "program": "The DFT code for the forces and phonopy 4.13 for the interpolation, with our own scripts for the force constants and sums", "known_error": "In our tests of r²SCAN on insulators without moments, the highest optical frequency at Γ, without any longitudinal shift, was typically 1.3% from the measured one (91 crystals) and the entropy at 298 K 1.2% (62), with nine in ten within about 6 and 4%, but one soft polar mode was 30% too low."}, "notes": ["The force constants are from frozen waves at 4 distinct wavevectors, on a superlattice that is at least 11 Å across.", "The LO–TO splitting is from Born charges and ε∞ found by perturbation theory with r²SCAN.", "The optical frequencies at Γ are without the shift of the longitudinal modes.", "The sums over the modes are given whether or not the crystal survives to each temperature, and leave out anharmonicity and thermal expansion.", "An instability between the calculated wavevectors could be missed, as could a weak one to a uniform strain.", "The Debye temperature is that of a Debye spectrum with the same mean frequency, and can lie far from the usual one, which rests on the sound waves.", "The dispersion's lines are in the reciprocal axes of the conventional cell, and run from Γ up to the wave that doubles the primitive cell. A point with * is interpolated, which is least sure for the lowest branches, and can make a real mode imaginary. At ζ = 0 the longitudinal modes have their shift for that direction.", "Wavevectors q are in the reciprocal axes of the conventional cell.", "The values leave out spin–orbit coupling.", "The remaining notes are on the crystal's structure and ground state.", "The gap in r²SCAN is typically 20 to 30% too narrow, by our tests."], "values": {"has_imaginary_modes": false, "highest_frequency_cm-1": 528, "optical_frequencies_at_gamma_cm-1": [82, 82, 88, 117, 117, 131, 248, 248, 255, 291, 304, 305, 305, 321, 332, 332, 336, 360, 478, 478, 517], "highest_longitudinal_frequency_at_gamma_cm-1": 528, "frequencies_at_zone_boundary_cm-1": {"q = (1/2, 1/2, 0)": [57, 61, 66, 68, 75, 92, 110, 111, 151, 238, 247, 261, 288, 308, 310, 311, 322, 331, 340, 342, 356, 479, 487, 521], "q = (0, 0, 1)": [62, 62, 73, 73, 73, 101, 104, 104, 126, 218, 259, 259, 306, 306, 313, 314, 322, 332, 332, 338, 358, 483, 483, 526], "q = (1/2, 0, 1/2)": [66, 75, 76, 84, 89, 100, 119, 121, 134, 231, 245, 248, 294, 298, 305, 318, 326, 329, 341, 351, 352, 487, 489, 492]}, "dispersion_cm-1": {"(ζ, 0, 0)": {"ζ = 0": [0, 0, 0, 82, 82, 88, 117, 118, 131, 248, 255, 255, 291, 304, 305, 311, 321, 332, 336, 338, 360, 478, 494, 517], "ζ = 1/4*": [42, 48, 65, 80, 87, 95, 107, 118, 135, 244, 247, 252, 296, 299, 306, 315, 319, 328, 337, 348, 358, 481, 493, 505], "ζ = 1/2*": [65, 74, 77, 80, 94, 99, 116, 124, 133, 235, 240, 250, 292, 298, 306, 316, 328, 328, 341, 351, 352, 487, 490, 491], "ζ = 3/4*": [67, 70, 75, 80, 83, 101, 107, 112, 134, 224, 250, 257, 295, 302, 311, 317, 327, 329, 336, 346, 355, 484, 486, 510], "ζ = 1": [62, 62, 73, 73, 73, 101, 104, 104, 126, 218, 259, 259, 306, 306, 313, 314, 322, 332, 332, 338, 358, 483, 483, 526]}, "(ζ, ζ, 0)": {"ζ = 0": [0, 0, 0, 82, 82, 88, 117, 118, 131, 248, 255, 255, 291, 304, 305, 311, 321, 332, 336, 338, 360, 478, 494, 517], "ζ = 1/8*": [26, 34, 52, 80, 85, 92, 111, 114, 136, 245, 251, 254, 295, 300, 308, 310, 322, 326, 337, 346, 359, 479, 493, 511], "ζ = 1/4*": [46, 64, 73, 83, 87, 92, 104, 111, 143, 233, 249, 256, 295, 299, 311, 312, 322, 324, 338, 353, 355, 482, 491, 505], "ζ = 3/8*": [59, 65, 68, 72, 86, 93, 104, 110, 148, 234, 248, 259, 290, 303, 311, 315, 322, 327, 339, 347, 355, 483, 485, 514], "ζ = 1/2": [57, 61, 66, 68, 75, 92, 110, 111, 151, 238, 247, 261, 288, 308, 310, 311, 322, 331, 340, 342, 356, 479, 487, 521]}, "(0, 0, ζ)": {"ζ = 0": [0, 0, 0, 82, 82, 88, 117, 117, 132, 248, 248, 267, 291, 304, 305, 305, 330, 332, 332, 336, 361, 478, 478, 528], "ζ = 1/4*": [22, 22, 37, 81, 81, 86, 115, 115, 130, 250, 250, 259, 296, 305, 305, 305, 328, 332, 332, 337, 360, 479, 479, 528], "ζ = 1/2*": [41, 41, 69, 80, 80, 82, 109, 109, 125, 242, 254, 254, 303, 306, 306, 308, 326, 332, 332, 341, 358, 480, 480, 527], "ζ = 3/4*": [56, 56, 75, 76, 76, 95, 105, 105, 123, 226, 257, 257, 306, 306, 309, 313, 322, 332, 332, 340, 358, 482, 482, 527], "ζ = 1": [62, 62, 73, 73, 73, 101, 104, 104, 126, 218, 259, 259, 306, 306, 313, 314, 322, 332, 332, 338, 358, 483, 483, 526]}}, "density_of_states": {"bin_width_cm-1": 40, "percent_of_modes": [1, 14, 18, 5, 0, 3, 9, 17, 21, 0, 0, 0, 12, 0]}, "mean_frequency_cm-1": 248, "mean_frequency_by_element_cm-1": {"Be": 443, "Cd": 107, "Sn": 137, "P": 289}, "debye_temperature_of_the_mean_frequency_K": 475, "widest_gap_cm-1": 117, "branch_groups": [{"branches": 9, "range_cm-1": [0, 156], "kinetic_energy_percent": {"Sn": 54, "Cd": 29, "P": 16}}, {"branches": 3, "range_cm-1": [218, 267], "kinetic_energy_percent": {"P": 68, "Be": 13, "Sn": 11}}, {"branches": 9, "range_cm-1": [288, 361], "kinetic_energy_percent": {"P": 88}}, {"branches": 3, "range_cm-1": [478, 528], "kinetic_energy_percent": {"Be": 82, "P": 18}}], "zero_point_energy_meV_per_atom": 46.0, "vibrational_free_energy_meV_per_atom": {"50 K": 46, "100 K": 42, "200 K": 27, "298 K": 3, "600 K": -110, "1000 K": -319}, "vibrational_entropy_J_per_K_mol_atoms": {"50 K": 3.2, "100 K": 8.9, "200 K": 19.4, "298 K": 27.5, "600 K": 43.7, "1000 K": 56.1}, "isochoric_heat_capacity_J_per_K_mol_atoms": {"50 K": 5.7, "100 K": 11.4, "200 K": 18.7, "298 K": 21.6, "600 K": 24.0, "1000 K": 24.6}, "isochoric_specific_heat_at_298_K_J_per_g_K": 0.358, "mean_on_site_force_constant_N_per_m": {"Be": 110, "Cd": 108, "Sn": 186, "P": 168}, "rms_displacement_along_one_axis_at_298_K_Å": {"Be": 0.1, "Cd": 0.105, "Sn": 0.087, "P": 0.088}, "rms_displacement_along_one_axis_at_0_K_Å": {"Be": 0.07, "Cd": 0.043, "Sn": 0.037, "P": 0.049}, "rms_displacement_by_axis_at_298_K_Å": {"Be": {"c": 0.099, "perpendicular to c": 0.101}, "Cd": {"c": 0.104, "perpendicular to c": 0.105}, "Sn": {"c": 0.085, "perpendicular to c": 0.088}, "P": {"c": 0.087, "perpendicular to c": 0.089}}}, "structure": {"cell": {"a": 5.638, "c": 11.347}, "sites": [["Be", "2a", 0, 0, 0], ["Cd", "2c", 0, 0.5, 0.25], ["Sn", "2b", 0, 0, 0.5], ["Sn", "2d", 0, 0.5, 0.75], ["P", "8g", 0.2232, 0.2279, 0.8858]], "relaxed_in": "r²SCAN", "starting_structure": "a calculated one from the Open Quantum Materials Database"}, "ground_state": {"method": "r²SCAN", "program": "dft", "energy_above_hull_meV_per_atom": 28, "magnetic_order": "none"}, "notes_on_the_results": {"notes": ["The zone's boundary is listed only where a wave doubles the cell. The softest mode there has 54% of its kinetic energy on Cd, 30% on Sn and 16% on P, and moves the atoms mostly perpendicular to c. Cd moves furthest."]}, "run_times": {"this_property": ["r²SCAN single point, 15 runs (8 atoms, 128 k-points): 15 to 25 s each on 4 vCPUs (AMD EPYC), summing to 5.7 min.", "r²SCAN single point, 44 runs (16 atoms, 64 k-points): 9 to 17 s each on 16 vCPUs (AMD EPYC), summing to 9.5 min.", "r²SCAN DFPT permittivity and Born charges with their ground state (8 atoms, 128 k-points, 432-point k-mesh for the density and further k-points of its own for the field's response): 62 s on 16 vCPUs (AMD EPYC).", "phonopy, phonon spectrum and thermal properties from given force constants (8 atoms): 3 s on 4 vCPUs (AMD EPYC).", "phonopy, phonon density of states from given force constants (8 atoms): 3 s on 4 vCPUs (AMD EPYC).", "phonopy, phonon dispersion from given force constants (8 atoms): 2 s on 4 vCPUs (AMD EPYC).", "Together these used 3.2 vCPU-hours."]}}